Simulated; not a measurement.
{"material": "amorphous Ta₇₂Si₂₈ oxide", "nominal_atomic_percent": {"O": 70.24, "Si": 8.33, "Ta": 21.43}, "how_its_cells_were_made": "The learned potential PET-MAD-S 1.6 cooled 6 melts of about 102 atoms (starting temperature 4300 to 4500 K) at 95 to 99 K/ps, with its pressure corrected to DFT's, to 45% of their starting temperature, and then to 300 K in a few ps. VASP, in r²SCAN+rVV10 without spin, then relaxed each glass's atoms and volume at 0 K. Springs kept the hot anions from pairing. So fast a quench leaves more disorder than a real glass has, and the composition may really crystallise or unmix.", "cells": 6, "density": {"method": "The volume that VASP's r²SCAN+rVV10 gave after the learned potential's quench.", "known_error": "It was 4% from the measured density (root mean square) in 45 oxide glasses and dense films.", "g_per_cm3": 5.97}, "thermal_conductivity": {"method": "Calculated by the harmonic theory of Allen and Feldman, in r²SCAN+rVV10 without spin, by our plane-wave PAW DFT code. That relaxed each cell's atoms again at its volume, to 0.003 eV/Å, and found its force constants by perturbation theory, at 500 eV and Γ. They were interpolated to 4×4×4 wavevectors, with the long-ranged forces of the Born charges. A mode's diffusivity sums its couplings to the others by the heat flux, and we gave that sum's delta function a Gaussian's standard deviation of 1.1 to 1.2 meV, which is four spacings of the lower half of the modes. The modes have Bose–Einstein statistics, and the structure is frozen at every temperature. Anharmonicity, the long free paths of sound waves, any electrons' heat and a film's interfaces are left out.", "known_error": "It usually reads low, and it failed its check on films. For about 55 bulk oxide glasses at room temperature, it gave a median 0.8 of the measured value, and 0.65 to 1.1 for eight in ten. About a quarter of those were measured as diffusivities, which we multiplied by our own heat capacities. For 19 oxide and nitride films the median was 0.8 too, but that range was 0.5 to 1.6, and it predicted the changes between one laboratory's films no better than assuming none. In–Zn and In–Ga–Zn oxides read 0.45 to 0.75, and no oxide of Hf or Zr could be checked. Other temperatures are nearly unchecked, and the cold values can be much lower still, as Si₃N₄'s was at 100 K.", "numerical_tests": "In tests on three to fourteen oxide cells each, other k-points, a higher cutoff or HSE06 moved the value at 300 K by under 2%. Twice the atoms moved Al₂O₃'s by 2%, and SiO₂'s by −1 ± 8%. VASP's force constants, with our own sum, agreed within 3% in two cells.", "cautions": ["Some of these results are doubtful; see the notes after them."], "at_300_k_w_per_m_k": 0.603, "its_standard_error_over_the_cells": 0.01, "by_cell_at_300_k_w_per_m_k": {"1": 0.591, "2": 0.597, "3": 0.579, "4": 0.67, "5": 0.588, "6": 0.592}, "thermal_diffusivity_at_300_k_mm2_per_s": 0.304, "by_temperature_w_per_m_k": {"100 K": 0.327, "150 K": 0.431, "200 K": 0.504, "250 K": 0.56, "300 K": 0.603, "400 K": 0.664, "500 K": 0.702, "600 K": 0.726}, "notes_on_the_results": {"cautions": ["In cell 1, some interpolated modes away from Γ are imaginary, and are left out.", "In cell 4, halving or doubling the Gaussian changes the value at 100 K by 13%."]}}, "minimum_thermal_conductivity": {"method": "Cahill and Pohl's formula, for comparison, with the speeds of sound from Voigt's averages of VASP's r²SCAN+rVV10 elastic constants. For those a learned potential proposed how the ions follow a strain.", "known_error": "For about 75 oxides and nitrides, the value at 300 K was a median 1.0 times the measured one, and 0.7 to 1.6 for eight in ten. Such cells' Young's moduli average about a fifth under the measured ones, so the speeds are probably a tenth low.", "longitudinal_and_transverse_speeds_km_per_s": [4.0, 2.31], "at_300_k_w_per_m_k": 0.75, "at_high_temperature_w_per_m_k": 0.8}, "thermodynamics": {"method": "Our harmonic sums over the same r²SCAN+rVV10 modes of our DFT code, at constant volume.", "known_error": "They weren't checked against measurements. They leave out anharmonicity, expansion, the glass transition and the configurational entropy.", "heat_capacity_j_per_g_k": {"100 K": 0.14, "150 K": 0.206, "200 K": 0.259, "250 K": 0.3, "300 K": 0.332, "400 K": 0.377, "500 K": 0.406, "600 K": 0.424}, "vibrational_entropy_at_300_k_j_per_k_and_mole_of_atoms": 18.8, "zero_point_energy_mev_per_atom": 80.2}, "vibrations": {"method": "Our sums over the same harmonic r²SCAN+rVV10 modes and Allen–Feldman diffusivities of our DFT code, with the cells pooled. A participation ratio is 1 where all atoms share a mode's energy equally.", "known_error": "They weren't checked against measurements. In four cells of various glasses, VASP's wavenumbers agreed within about 5 cm⁻¹ (root mean square). So small a cell describes the lowest band poorly, and overstates a localised mode's participation ratio.", "columns": ["per cent of the modes", "their mean diffusivity in mm²/s", "per cent of the conductivity at 300 K", "their mean participation ratio at Γ", "per cent of the infrared intensity at Γ, by the Born charges of every cell"], "by_wavenumber_per_cm": {"0 to 100": [10.0, 0.552, 25.8, 0.25, 0.5], "100 to 200": [16.2, 0.353, 25.8, 0.36, 3.0], "200 to 300": [15.1, 0.285, 18.0, 0.39, 7.4], "300 to 400": [13.8, 0.252, 13.1, 0.35, 10.8], "400 to 500": [10.1, 0.15, 5.0, 0.24, 7.4], "500 to 600": [7.6, 0.118, 2.4, 0.16, 11.1], "600 to 700": [7.8, 0.191, 3.3, 0.17, 21.4], "700 to 800": [4.6, 0.306, 2.5, 0.18, 12.5], "800 to 900": [4.4, 0.339, 2.1, 0.21, 10.5], "900 to 1000": [4.8, 0.23, 1.2, 0.16, 8.0], "1000 to 1100": [4.5, 0.222, 0.8, 0.12, 5.9], "1100 to 1200": [1.0, 0.099, 0.1, 0.05, 1.3], "1200 to 1300": [0.1, 0.076, 0.0, 0.02, 0.2]}}, "dielectric_response": {"method": "Perturbation theory in r²SCAN+rVV10 by our DFT code, on a shifted 2×2×2 mesh, with the ions' part from the harmonic modes at Γ. One soft mode can dominate that part in a cell, so these are medians over every cell.", "known_error": "These weren't themselves checked against measurements. In 356 oxide cells both constants were a median 2% above those of a method in VASP, whose static constant erred by about 25% against measured oxides. That one was 1.6 to 1.8 times too high for five of nine films with much La or Zr, and only 0.4 to 0.6 of the four highest measured constants, those of Nb₂O₅, SrTa₂O₆, LaLuO₃ and a bismuth borate.", "electronic_dielectric_constant": 3.57, "static_dielectric_constant": 12.8, "mean_born_charges_e": {"O": -2.25, "Si": 3.92, "Ta": 5.82}}, "run_times": ["r²SCAN+rVV10 relaxation, perturbation theory with a field and Allen–Feldman sums in our DFT code, 6 runs (101 to 104 atoms): 557 to 682 s each on 16 vCPUs (AMD EPYC)."]}